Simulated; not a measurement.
{"formula": "YRuB4", "space_group": "Pbam", "property": "relaxed structure and formation energy", "method": {"name": "r²SCAN", "program": "dft", "known_error": "On alloys and other crystals with few anions or none in our tests, it missed measured formation enthalpies by 0.05 eV per atom and volumes by 1.5% on average. Its competing phases and elements may have used any of our builds. Put on one zero, their energies agreed within 0.13 meV per atom in nine of ten, but about one magnetic run in fifty ended in another state."}, "notes": ["A learned potential took the relaxation's first steps, and DFT finished it. No distortion of lower symmetry was looked for, except any that an order of spins or orbitals brings, so the crystal may be unstable against one.", "The hull is built from a list of measured and predicted phases of these elements, in the same method. Most of those were relaxed by a learned potential and then loosely by DFT, which in a few left the potential's cell as it was.", "In our tests the cohesive energies of 22 transition metals missed by 0.4 eV per atom on average, and a compound carries its elements' errors in proportion.", "The states at the Fermi level are averaged over about 0.1 eV.", "A label such as B1 counts that element's sites, in the structure's order.", "The formation energy is relative to hcp Y (ferromagnetic in r²SCAN, unlike the real metal; the moments lower that metal by about 40 meV per Y atom), hcp Ru and α-rhombohedral B.", "Our list of phases has no other structure of this formula, so none was compared.", "The relaxed crystal is itself among the listed phases, one from the Materials Project."], "structure": {"cell": {"a": 5.948, "b": 11.507, "c": 3.554}, "sites": [["Y", "4g", 0.1283, 0.15, 0], ["Ru", "4g", 0.1399, 0.4075, 0], ["B", "4h", 0.0243, 0.6913, 0.5], ["B", "4h", 0.1118, 0.5465, 0.5], ["B", "4h", 0.1368, 0.9698, 0.5], ["B", "4h", 0.2119, 0.8148, 0.5]], "relaxed_in": "r²SCAN", "before_relaxation": {"source": "a calculated one from the Materials Project", "space_group": "Pbam", "cell": {"a": 5.951, "b": 11.511, "c": 3.555}, "sites": [["Y", "4g", 0.1291, 0.15, 0], ["Ru", "4g", 0.1403, 0.4076, 0], ["B", "4h", 0.0235, 0.6913, 0.5], ["B", "4h", 0.1117, 0.5466, 0.5], ["B", "4h", 0.1367, 0.9698, 0.5], ["B", "4h", 0.2112, 0.8149, 0.5]]}}, "values": {"formation_energy_eV_per_atom": -0.687, "energy_above_hull_meV_per_atom": 0, "cohesive_energy_eV_per_atom": 6.55, "band_gap_eV": 0.0, "states_at_fermi_level_per_eV_per_atom": 0.13, "unenhanced_sommerfeld_coefficient_mJ_per_K2_per_mol_of_atoms": 0.32, "density_g_per_cm3": 6.37, "volume_Å3_per_atom": 10.13, "magnetic_order": "none", "dimensions_of_bonding": 3, "is_polar": false, "nearest_neighbours_Å": {"B–B": 1.71, "Ru–B": 2.25, "Y–B": 2.64}, "neighbours": {"Y": "14 B at 2.64 to 2.77 Å, 4 Ru (1 at 2.96, 1 at 2.98 and 2 at 3.11 Å) and 2 Y at 3.55 Å", "Ru": "10 B at 2.25 to 2.40 Å, 1 Ru at 2.70 Å and 4 Y (1 at 2.96, 1 at 2.98 and 2 at 3.11 Å)", "B1": "3 B (1 at 1.75, 1 at 1.81 and 1 at 1.86 Å), 2 Ru at 2.32 Å and 4 Y (2 at 2.70 and 2 at 2.77 Å)", "B2": "3 B (1 at 1.71, 1 at 1.74 and 1 at 1.75 Å), 4 Ru (2 at 2.38 and 2 at 2.40 Å) and 2 Y at 2.64 Å", "B3": "3 B (1 at 1.74, 1 at 1.77 and 1 at 1.84 Å), 2 Ru at 2.33 Å and 4 Y (2 at 2.73 and 2 at 2.75 Å)", "B4": "3 B (1 at 1.81, 1 at 1.84 and 1 at 1.86 Å), 2 Ru at 2.25 Å and 4 Y (2 at 2.72 and 2 at 2.77 Å)"}, "lowest_mixture_of_other_formulas": [{"formula": "Y2RuB6", "space_group": "Pbam", "share_of_atoms": 0.643, "formation_energy_eV_per_atom": -0.732, "structure_is_from": "the Materials Project"}, {"formula": "Ru2B3", "space_group": "P6_3/mmc", "share_of_atoms": 0.238, "formation_energy_eV_per_atom": -0.357, "structure_is_from": "the Materials Project"}, {"formula": "YB4", "space_group": "P4/mbm", "share_of_atoms": 0.119, "formation_energy_eV_per_atom": -0.66, "structure_is_from": "the Materials Project"}], "energy_above_that_mixture_meV_per_atom": -53}, "notes_on_the_results": {"notes": ["No lower state came from starting with parallel spins."]}, "run_times": {"relaxation_and_ground_state": ["The learned potential PET-MAD, first guess at the structure, which DFT may not use (24 atoms): 15 s on 4 vCPUs (AMD EPYC).", "r²SCAN single point, 2 runs (24 atoms): 15 s (150 k-points, light settings) and 22 s (48 k-points, spin-polarised) on 4 vCPUs (AMD EPYC).", "r²SCAN single point, 3 runs (24 atoms): from 9 s to 13 s (both of those: 150 k-points, spin-polarised, light settings) on 16 vCPUs (AMD EPYC), summing to 35 s.", "r²SCAN relaxation (24 atoms, 160 k-points, 6 steps): 13 s on 16 vCPUs (AMD EPYC).", "r²SCAN single point with band energies (24 atoms, 210 k-points, bands at 179 k-points): 16 s on 16 vCPUs (AMD EPYC).", "Together these used 21 vCPU-minutes."]}}